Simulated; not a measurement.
{"formula": "GdAg2FeO4", "space_group": "P-3m1", "property": "electric field gradients and quadrupole couplings", "method": {"name": "r²SCAN+U (U = 2.5 eV on Fe)", "program": "dft", "known_error": "In our tests on 74 crystals, none a known magnet or with a U, 83 quadrupole couplings lay typically 10% from the measured ones, but small ones can be far off, and in four salts with nearly degenerate d orbitals Fe's Mössbauer splittings were mostly 1.6 to 3 times too large."}, "notes": ["The gradients are for atoms at rest. Vzz is the tensor's principal value of largest size. A coupling is the size of eQVzz/h, for the isotope's tabulated quadrupole moment Q (Stone, IAEA, INDC(NDS)-0833, 2021). A site's number counts its element's sites in the structure's order.", "Spin–orbit coupling is left out, which can move the gradients at and beside Gd. In our tests it moved some heavy elements' by next to nothing, and Bi's in Bi₂Se₃ by over half.", "The gradient at Gd is less sure than the known error says: in our tests on three metals, Gd's was 0.4 to 1.6 times the measured one.", "The gradients are those of the magnetic state, whose order, uneven filling of the orbitals or slight distortion can give a site a gradient or an asymmetry that the structure's symmetry forbids. Where it makes a site's atoms differ, the largest is given. An NQR line leaves out the hyperfine field of that order, which would split it.", "The remaining notes are on the crystal's structure and ground state.", "In our tests on oxides, the gap in r²SCAN with a U missed measured ones by 0.5 eV on average, and was about as often too wide as too narrow.", "r²SCAN+U can choose the wrong magnetic order, or give one to a crystal that really has none."], "caution": "The crystal's structure or ground state is in some doubt; see the notes after the results.", "values": {"sites": {"Ag": {"Vzz_1e21_V_per_m2": -19.6, "asymmetry": 0.01}, "Gd": {"Vzz_1e21_V_per_m2": 7.79, "asymmetry": 0.07, "isotope": "155Gd", "quadrupole_coupling_size_MHz": 239, "highest_NQR_line_MHz": 120}, "Fe": {"Vzz_1e21_V_per_m2": 7.06, "asymmetry": 0.0}, "O1": {"Vzz_1e21_V_per_m2": 6.37, "asymmetry": 0.01, "Vzz_axis": "along c (towards a neighbouring Ag)", "isotope": "17O", "quadrupole_coupling_size_MHz": 3.94, "highest_NQR_line_MHz": 1.18}, "O2": {"Vzz_1e21_V_per_m2": 2.0, "asymmetry": 0.4, "Vzz_axis": "along c (towards a neighbouring Ag)", "isotope": "17O", "quadrupole_coupling_size_MHz": 1.24, "highest_NQR_line_MHz": 0.361}}}, "structure": {"cell": {"a": 3.327, "c": 12.442}, "sites": [["Ag", "2d", "1/3", "2/3", 0.2611], ["Gd", "1a", 0, 0, 0], ["Fe", "1b", 0, 0, 0.5], ["O", "2d", "1/3", "2/3", 0.095], ["O", "2d", "1/3", "2/3", 0.4274]], "relaxed_in": "r²SCAN+U (U = 2.5 eV on Fe)", "starting_structure": "a calculated one from the Open Quantum Materials Database"}, "ground_state": {"method": "r²SCAN+U", "program": "dft", "energy_above_hull_meV_per_atom": 146, "magnetic_order": "antiferromagnetic"}, "notes_on_the_results": {"notes": ["By Löwdin's projections, O1's p orbital along the axis of Vzz holds 1.60 electrons, and the two across it 1.71 each on average; O2's p orbital along the axis of Vzz holds 1.68 electrons, and the two across it 1.75 each on average. These counts move charge from anions to cations, so they compare only between sites with like neighbours, and to about 0.03 electron. In our tests an imbalance of under 0.2 electron followed the gradient poorly.", "The remaining notes are on the crystal's structure and ground state.", "A non-collinear magnetic order, of which none was calculated, is likely to be lower.", "In its magnetic order, a distortion shifts atoms by up to 0.02 Å, which is averaged out in the structure that is given."]}, "run_times": {"this_property": ["r²SCAN+U single point with electric field gradients (32 atoms, 108 k-points, spin-polarised): 2.4 min on 16 vCPUs (Intel Xeon).", "r²SCAN+U single point (32 atoms, 108 k-points, spin-polarised): 89 s on 16 vCPUs (Intel Xeon).", "Together these used 62 vCPU-minutes."]}}